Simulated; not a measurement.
{"formula": "Ti3NbIn2N2", "space_group": "P3m1", "property": "plasma frequency and Fermi velocity", "method": {"name": "r²SCAN", "program": "The DFT code and BoltzTraP2 26.3.1", "known_error": "In our tests on 28 metals, its plasma frequencies missed the measured ones by 13% in the median and were mostly too high, most of all in the magnets Fe and FeSn, at 1.7 and 2.6 times the measured."}, "notes": ["BoltzTraP2 interpolated the bands from 181 irreducible k-points. The sums over the Fermi surface are at 300 K, without spin–orbit coupling. The plasma frequency is Drude's, unscreened. All electrons are taken to have one mean free path λ, which isn't calculated. Correlations that make electrons heavier are left out.", "These are the figures of the magnetic order that is given, and can change much with that order."], "caution": "The crystal's structure or ground state is in some doubt; see the notes after the results.", "values": {"plasma_frequency_eV": 3.28, "rms_fermi_velocity_1e5_m_per_s": 3.42, "resistivity_times_mean_free_path_1e-16_ohm_m2": 17.6, "lowest_plasma_frequency_eV": 2.02, "highest_plasma_frequency_eV": 3.76, "resistivity_times_mean_free_path_along_best_axis_1e-16_ohm_m2": 13.5, "resistivity_times_mean_free_path_along_worst_axis_1e-16_ohm_m2": 44.3, "spin_polarisation_of_current_percent": 1}, "structure": {"cell": {"a": 3.085, "c": 14.154}, "sites": [["Ti", "1a", 0, 0, 0], ["Ti", "1a", 0, 0, 0.3374], ["Ti", "1b", "1/3", "2/3", 0.4939], ["Nb", "1b", "1/3", "2/3", 0.8346], ["In", "1a", 0, 0, 0.6623], ["In", "1b", "1/3", "2/3", 0.1689], ["N", "1c", "2/3", "1/3", 0.4154], ["N", "1c", "2/3", "1/3", 0.9263]], "relaxed_in": "r²SCAN", "starting_structure": "a calculated one, made by putting other elements into a structure from the Materials Project or the Crystallography Open Database and relaxing it with the learned potential PET-OMat"}, "ground_state": {"method": "r²SCAN", "program": "dft", "energy_above_hull_meV_per_atom": 36, "magnetic_order": "ferromagnetic", "kind_of_order_is_decided_in_this_method": false}, "notes_on_the_results": {"notes": ["The plasma frequency is 3.76 eV in the ab plane and 2.02 along c, with a root mean square of 3.28.", "The resistivity times λ is 13.5 × 10⁻¹⁶ Ω m² in the ab plane and 44.3 along c, with a harmonic mean of 17.6.", "The mean plasma frequency is 2.33 eV for the majority spin and 2.31 eV for the minority spin, which add in squares. In these sums the two spins have 0.25 and 0.26 states per eV and atom, with root-mean-square velocities of 3.46 and 3.39 × 10⁵ m/s. With one relaxation time, the current's spin polarisation is 1%, in favour of the majority spin.", "The remaining notes are on the crystal's structure and ground state.", "The magnetic order is undecided, since the lowest states are too close to rank with confidence. DFT often gives a metal weak moments that the real one lacks, so this one's may not be real."]}, "run_times": {"this_property": ["r²SCAN single point with band energies, 3 runs (8 atoms, 972 k-points, spin-polarised): from 20 s (bands at 100 k-points) to 35 s (bands at 320 k-points) on 16 vCPUs (AMD EPYC), summing to 79 s.", "BoltzTraP2, band interpolation and Boltzmann transport, 2 runs (8 atoms, 14 bands): 5 s (100 irreducible k-points) and 5 s (181 irreducible k-points) on 4 vCPUs (AMD EPYC).", "Together these used 22 vCPU-minutes."]}}